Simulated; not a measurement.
{"series": "Ions by the loss of OH from HfCl₃₋ₙ(OH)ₙ, in the gas", "what_changes": "the number of Cl ligands that OH replaces, n", "about": "These values are gathered from the members' own records, and the series may have further members that aren't given here. A pair of members is compared in the methods that have both. The methods disagree on it if two put it in opposite orders, each by more than any stated margin, and it's otherwise too close to tell if one is within that margin. Signs are counted likewise. A percentage is null where the mean size is within the margin. Agreement between methods doesn't show that they're right.", "quantities": [{"quantity": "the threshold at 0 K of dissociative attachment, with the electron on what is lost, in eV", "methods_and_checks": ["A threshold is the least energy that an electron has to bring for the parts at rest, with no barrier or resonance calculated, and a negative one means that the step gives out energy. Single points in PySCF, in a triple-zeta basis with diffuse functions (quadruple zeta for CCSD(T)), on ωB97X-D3(BJ) structures, with a shared spin–orbit shift and, unless the value is vertical, zero-point energy. A member may never have been made. Each ion has the lowest form that any start reached. Other isomers weren't searched for, and may lie lower. Thresholds of attachment aren't checked against measurements."], "members": [{"member": "e⁻ + HfCl2(OH) → HfCl2 + OH⁻", "note": "In the reference determinant of CCSD(T), HfCl2 is a mixture of spins (⟨S²⟩ is 0.51, against 0.00 for a pure singlet), which makes CCSD(T) and B2GP-PLYP-D3(BJ) less sure.", "ωB97M-V": 3.84, "PBE0-D3(BJ)": 4.07, "r²SCAN-D4": 4.2, "B2GP-PLYP-D3(BJ)": 3.99, "CCSD(T)": 3.87}, {"member": "e⁻ + HfCl(OH)2 → HfCl(OH) + OH⁻", "ωB97M-V": 3.73, "PBE0-D3(BJ)": 4.05, "r²SCAN-D4": 4.13, "B2GP-PLYP-D3(BJ)": 3.83, "CCSD(T)": 3.68}, {"member": "e⁻ + Hf(OH)3 → Hf(OH)2 + OH⁻", "ωB97M-V": 3.63, "PBE0-D3(BJ)": 3.9, "r²SCAN-D4": 4.25, "B2GP-PLYP-D3(BJ)": 3.72, "CCSD(T)": 3.56}], "agreement": {"margin": 0.05, "all methods": {"on_each_member's_sign": {"agree": 3, "disagree": 0}, "on_each_pair's_order": {"agree": 0, "disagree": 1, "too_close_to_tell": 2}}, "PBE0-D3(BJ) against ωB97M-V": {"on_each_member's_sign": {"agree": 3, "disagree": 0}, "on_each_pair's_order": {"agree": 2, "disagree": 0, "too_close_to_tell": 1}, "mean_difference": 0.273, "mean_absolute_difference_as_percent_of_the_mean_size": 7.3, "mean_absolute_difference_in_changes_between_members_as_percent_of_their_mean_size": 42.9}, "r²SCAN-D4 against ωB97M-V": {"on_each_member's_sign": {"agree": 3, "disagree": 0}, "on_each_pair's_order": {"agree": 1, "disagree": 1, "too_close_to_tell": 1}, "mean_difference": 0.46, "mean_absolute_difference_as_percent_of_the_mean_size": 12.3, "mean_absolute_difference_in_changes_between_members_as_percent_of_their_mean_size": 123.8}, "B2GP-PLYP-D3(BJ) against ωB97M-V": {"on_each_member's_sign": {"agree": 3, "disagree": 0}, "on_each_pair's_order": {"agree": 3, "disagree": 0}, "mean_difference": 0.113, "mean_absolute_difference_as_percent_of_the_mean_size": 3.0, "mean_absolute_difference_in_changes_between_members_as_percent_of_their_mean_size": 28.6}, "CCSD(T) against ωB97M-V": {"on_each_member's_sign": {"agree": 3, "disagree": 0}, "on_each_pair's_order": {"agree": 3, "disagree": 0}, "mean_difference": -0.03, "mean_absolute_difference_as_percent_of_the_mean_size": 1.3, "mean_absolute_difference_in_changes_between_members_as_percent_of_their_mean_size": 47.6}}}, {"quantity": "the threshold at 0 K of dissociative ionisation, in eV", "methods_and_checks": ["A threshold is the least energy that an electron has to bring for the parts at rest, with no barrier or resonance calculated, and a negative one means that the step gives out energy. Single points in PySCF, in a triple-zeta basis with diffuse functions (quadruple zeta for CCSD(T)), on ωB97X-D3(BJ) structures, with a shared spin–orbit shift and, unless the value is vertical, zero-point energy. A member may never have been made. Each ion has the lowest form that any start reached. Other isomers weren't searched for, and may lie lower. The check that follows covers only the members that are marked as within it. On 16 measured thresholds of dissociative ionisation (of halomethanes, three hydrides and three carbonyls), ωB97M-V is off by a mean of 0.25 eV (2.1%), which passes the limit of 3% that was set beforehand, as do its trends."], "members": [{"member": "e⁻ + HfCl2(OH) → HfCl2⁺ + OH + 2 e⁻", "ωB97M-V": 13.21, "PBE0-D3(BJ)": 13.05, "r²SCAN-D4": 13.16, "B2GP-PLYP-D3(BJ)": 13.19, "CCSD(T)": 13.27}, {"member": "e⁻ + HfCl(OH)2 → HfCl(OH)⁺ + OH + 2 e⁻", "ωB97M-V": 12.62, "PBE0-D3(BJ)": 12.47, "r²SCAN-D4": 12.58, "B2GP-PLYP-D3(BJ)": 12.61, "CCSD(T)": 12.69}, {"member": "e⁻ + Hf(OH)3 → Hf(OH)2⁺ + OH + 2 e⁻", "ωB97M-V": 12.0, "PBE0-D3(BJ)": 11.85, "r²SCAN-D4": 11.96, "B2GP-PLYP-D3(BJ)": 12.0, "CCSD(T)": 12.07}], "agreement": {"margin": 0.05, "all methods": {"on_each_member's_sign": {"agree": 3, "disagree": 0}, "on_each_pair's_order": {"agree": 3, "disagree": 0}}, "PBE0-D3(BJ) against ωB97M-V": {"on_each_member's_sign": {"agree": 3, "disagree": 0}, "on_each_pair's_order": {"agree": 3, "disagree": 0}, "mean_difference": -0.153, "mean_absolute_difference_as_percent_of_the_mean_size": 1.2, "mean_absolute_difference_in_changes_between_members_as_percent_of_their_mean_size": 0.8}, "r²SCAN-D4 against ωB97M-V": {"on_each_member's_sign": {"agree": 3, "disagree": 0}, "on_each_pair's_order": {"agree": 3, "disagree": 0}, "mean_difference": -0.0433, "mean_absolute_difference_as_percent_of_the_mean_size": 0.3, "mean_absolute_difference_in_changes_between_members_as_percent_of_their_mean_size": 0.8}, "B2GP-PLYP-D3(BJ) against ωB97M-V": {"on_each_member's_sign": {"agree": 3, "disagree": 0}, "on_each_pair's_order": {"agree": 3, "disagree": 0}, "mean_difference": -0.01, "mean_absolute_difference_as_percent_of_the_mean_size": 0.1, "mean_absolute_difference_in_changes_between_members_as_percent_of_their_mean_size": 1.7}, "CCSD(T) against ωB97M-V": {"on_each_member's_sign": {"agree": 3, "disagree": 0}, "on_each_pair's_order": {"agree": 3, "disagree": 0}, "mean_difference": 0.0667, "mean_absolute_difference_as_percent_of_the_mean_size": 0.5, "mean_absolute_difference_in_changes_between_members_as_percent_of_their_mean_size": 0.8}}}, {"quantity": "the threshold at 0 K of dissociative attachment, with the electron on what remains, in eV", "methods_and_checks": ["A threshold is the least energy that an electron has to bring for the parts at rest, with no barrier or resonance calculated, and a negative one means that the step gives out energy. Single points in PySCF, in a triple-zeta basis with diffuse functions (quadruple zeta for CCSD(T)), on ωB97X-D3(BJ) structures, with a shared spin–orbit shift and, unless the value is vertical, zero-point energy. A member may never have been made. Each ion has the lowest form that any start reached. Other isomers weren't searched for, and may lie lower. Thresholds of attachment aren't checked against measurements."], "members": [{"member": "e⁻ + HfCl2(OH) → HfCl2⁻ + OH", "ωB97M-V": 4.29, "PBE0-D3(BJ)": 4.37, "r²SCAN-D4": 4.58, "B2GP-PLYP-D3(BJ)": 4.38, "CCSD(T)": 4.31}, {"member": "e⁻ + HfCl(OH)2 → HfCl(OH)⁻ + OH", "ωB97M-V": 4.75, "PBE0-D3(BJ)": 4.78, "r²SCAN-D4": 4.96, "B2GP-PLYP-D3(BJ)": 4.82, "CCSD(T)": 4.73}, {"member": "e⁻ + Hf(OH)3 → Hf(OH)2⁻ + OH", "ωB97M-V": 5.23, "PBE0-D3(BJ)": 5.23, "r²SCAN-D4": 5.37, "B2GP-PLYP-D3(BJ)": 5.31, "CCSD(T)": 5.19}], "agreement": {"margin": 0.05, "all methods": {"on_each_member's_sign": {"agree": 3, "disagree": 0}, "on_each_pair's_order": {"agree": 3, "disagree": 0}}, "PBE0-D3(BJ) against ωB97M-V": {"on_each_member's_sign": {"agree": 3, "disagree": 0}, "on_each_pair's_order": {"agree": 3, "disagree": 0}, "mean_difference": 0.0367, "mean_absolute_difference_as_percent_of_the_mean_size": 0.8, "mean_absolute_difference_in_changes_between_members_as_percent_of_their_mean_size": 8.5}, "r²SCAN-D4 against ωB97M-V": {"on_each_member's_sign": {"agree": 3, "disagree": 0}, "on_each_pair's_order": {"agree": 3, "disagree": 0}, "mean_difference": 0.213, "mean_absolute_difference_as_percent_of_the_mean_size": 4.5, "mean_absolute_difference_in_changes_between_members_as_percent_of_their_mean_size": 16.0}, "B2GP-PLYP-D3(BJ) against ωB97M-V": {"on_each_member's_sign": {"agree": 3, "disagree": 0}, "on_each_pair's_order": {"agree": 3, "disagree": 0}, "mean_difference": 0.08, "mean_absolute_difference_as_percent_of_the_mean_size": 1.7, "mean_absolute_difference_in_changes_between_members_as_percent_of_their_mean_size": 2.1}, "CCSD(T) against ωB97M-V": {"on_each_member's_sign": {"agree": 3, "disagree": 0}, "on_each_pair's_order": {"agree": 3, "disagree": 0}, "mean_difference": -0.0133, "mean_absolute_difference_as_percent_of_the_mean_size": 0.6, "mean_absolute_difference_in_changes_between_members_as_percent_of_their_mean_size": 6.4}}}]}